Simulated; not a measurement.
{"formula": "ZnAl2Se4", "space_group": "I-4", "property": "large polarons", "method": {"name": "r²SCAN, by Fröhlich's model and Feynman's solution of it, from the band masses, the Born charges and the vibrations at Γ", "program": "dft", "known_error": "In our tests on six simple semiconductors and halides, the electrons' coupling lay within 20% of the value that follows from measurements in five (listed by Devreese, arXiv:cond-mat/0004497) and was half of it in CuCl (whose measured phonon we took from memory), and holes, edges of d or f bands and compounds of Pb, Bi or Po weren't tested."}, "notes": ["Spin–orbit coupling is left out. Where an edge is made of the levels of Se, other than s levels, it can change that carrier's mass severalfold, and the other values change with the mass.", "Masses are in electron masses, at the polar phonons' energy from each band edge, and α is the Fröhlich coupling. The model leaves out short-range forces, which can trap a carrier whatever its α.", "Here k is in the reciprocal vectors of the cell that is given.", "The remaining notes are on the crystal's structure and ground state.", "The gap in r²SCAN is typically 20 to 30% too narrow, by our tests."], "caution": "The crystal's structure or ground state is in some doubt; see the notes after the results.", "values": {"electron_frohlich_coupling": 0.528, "electron_polaron_binding_meV": 20, "electron_polaron_mass_m_e": 0.24, "hole_frohlich_coupling": 1.43, "hole_polaron_binding_meV": 53, "hole_polaron_mass_m_e": null, "mean_longitudinal_polar_phonon_meV": 37}, "structure": {"cell": {"a": 5.571, "c": 10.909}, "sites": [["Zn", "2a", 0, 0, 0], ["Al", "2b", 0, 0, 0.5], ["Al", "2c", 0, 0.5, 0.25], ["Se", "8g", 0.2385, 0.2511, 0.6313]], "relaxed_in": "r²SCAN", "starting_structure": "a measured one from the Crystallography Open Database"}, "ground_state": {"method": "r²SCAN", "program": "dft", "energy_above_hull_meV_per_atom": 0, "magnetic_order": "none"}, "notes_on_the_results": {"notes": ["ε∞ is 5.64 and ε₀ is 8.31, and 1/ε∞ − 1/ε₀, as a mean over directions, is 0.0571. The longitudinal polar modes that screen most lie between 17 and 49 meV.", "Electrons, at Γ: the conductivity mass is 0.22, and α uses ⟨√m⟩² = 0.22. Summed over the polar modes, α is 0.53, and with a mean phonon of 37 meV the length √(ħ/2mω) is 21.7 Å. The polaron is bound by 19.5 meV, and its mass is 0.24.", "Holes, at Γ: the conductivity mass is 1.1, and α uses ⟨√m⟩² = 1.6, over 3 bands. Summed over the polar modes, α is 1.43, and with a mean phonon of 37 meV the length √(ħ/2mω) is 8.0 Å. The polaron is bound by 53.4 meV, and its mass is 1.4. By direction and band, the masses run from about 0.22 to 17 or more, so one mass stands for them only roughly. The band is no ellipsoid, and by a rough estimate its warping could change the polaron's mass by over a fifth. So the polaron's mass counts as no value. Another valley at a point near k = (0.45, 0.47, 0), 0.05 eV further from the gap, is left out.", "Each band within 0.12 eV of an edge is calculated out to 0.4 Å⁻¹ from it, and interpolated smoothly between the calculated directions. The conductivity mass is from the carriers' mean squared speed in those bands, by Boltzmann's weights. Their kT is set to two fifths of the phonons' energy, so that a parabolic band's current would be carried at that energy.", "For the coupling and the range of masses, a band is taken as a parabola in each direction, which understates α and the polaron's mass where it flattens further out. Where it doesn't reach the phonons' energy, the parabola is fitted where it comes nearest to that, and is rough. In the coupling, a split-off band counts by its Boltzmann factor at 300 K, or is left out if it's over 0.04 eV away and flat in some direction. A polaron's mass is the conductivity mass times the factor that Feynman's whole solution gives for the ellipsoid that best fits its band.", "The remaining notes are on the crystal's structure and ground state.", "Only estimates put some other structures of this formula higher, so one may still be lower. They rest partly on a stored DFT result in the DFT code's r²SCAN+rVV10, shifted by a fit to the scale of the DFT code's r²SCAN, and partly on a structure that a learned potential relaxed, and DFT didn't."]}, "run_times": {"this_property": ["r²SCAN DFPT Γ-point phonons, permittivity and Born charges with their ground state (7 atoms, 5×5×5 k-mesh, 5×5×5 k-mesh for the density and further k-points of its own for the field's response): 28 s on 16 vCPUs (AMD EPYC).", "r²SCAN single point with band energies, 9 runs (7 atoms, 4×4×4 k-mesh): from 7 s (bands at 15 k-points) to 26 s (bands at 169 k-points) on 4 vCPUs, summing to 2.5 min.", "Together these used 18 vCPU-minutes."]}}